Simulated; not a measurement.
{"formula": "Mn2Pd8Te", "space_group": "Immm", "property": "Bader charges", "method": {"name": "r²SCAN, with Bader's analysis of the density", "program": "our DFT code", "known_error": "In our tests on over 100 crystals, our DFT code's and VASP's mean charges of an element differed by 0.01 e in the median, and by about 0.3 e at most, in perchlorates, where our DFT code's match a calculation with all the electrons."}, "notes": ["Sites are numbered by element in the order of the structure's list, and are given only where an element's atoms differ by 0.05 e or more.", "A Bader charge is not an oxidation state: in a salt it's usually smaller, and in an alloy it also counts how the atoms share the space.", "Our own script averages the atoms' charges, and gives any maximum of the density on a bond between two like atoms of a non-metal or metalloid to those atoms.", "Electrons between the atoms, as in an electride, count as an atom's unless the density has a maximum there.", "The values leave out spin–orbit coupling.", "The remaining notes are on the crystal's structure and ground state.", "r²SCAN can give a metal moments that are too large, or that the real one lacks, and can choose the wrong order."], "values": {"mean_charges_e": {"Mn": 0.94, "Pd": -0.29, "Te": 0.47}, "charges_of_unlike_sites_e": {"Pd1": -0.22, "Pd2": -0.27, "Pd3": -0.34}, "mean_basin_volumes_Å3": {"Mn": 11.4, "Pd": 17.3, "Te": 17.6}}, "structure": {"cell": {"a": 4.511, "b": 5.757, "c": 13.748}, "sites": [["Mn", "4i", 0, 0, 0.1863], ["Pd", "4g", 0, 0.2379, 0], ["Pd", "4j", 0.5, 0, 0.3186], ["Pd", "8l", 0, 0.2637, 0.3519], ["Te", "2c", 0.5, 0.5, 0]], "relaxed_in": "r²SCAN", "starting_structure": "a calculated one from the Alexandria database"}, "ground_state": {"method": "r²SCAN", "program": "our DFT code", "energy_above_hull_meV_per_atom": 72, "magnetic_order": "antiferromagnetic"}, "run_times": {"this_property": ["Our DFT code, r²SCAN single point with Bader charges (22 atoms, 288 k-points, spin-polarised): 2.8 min on 16 vCPUs (Intel Xeon)."]}}